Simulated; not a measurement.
{"formula": "YMgCuP2", "space_group": "P3m1", "property": "lattice thermal conductivity", "of": {"temperature_K": 300}, "method": {"name": "the phonons' Boltzmann equation with three-phonon, four-phonon and isotope scattering, and wave-like tunnelling between branches, on forces from r²SCAN", "program": "The DFT code, phono3py 4.13 and FourPhonon 1.3, with our own scripts for the force constants", "known_error": "In our test of r²SCAN near 300 K on 7 crystals with such strongly damped phonons, it was typically a factor of 1.4 from the measured value, and mostly too low."}, "notes": ["The crystal is taken as perfectly ordered, and any mixing of its elements on one kind of site, as in a solid solution, would usually lower the conductivity, and greatly if their masses differ widely.", "The conductivity is a mean over directions, for the perfect lattice as it is at 0 K, whether or not that survives to this temperature.", "The force constants were fitted to the forces in 166 randomly displaced supercells, with Born charges found by perturbation theory with r²SCAN.", "The strongest bonds set the cubic forces' share, which says little of a loosely held atom.", "The carriers' medians are weighted by the heat that each mode carries, and that of the free path needn't be the product of the other two. These medians follow whichever modes still carry the heat, so more scattering can raise them.", "The carriers' speed along a direction is only its part that way, and the figures that name no direction are of the mean.", "Branches are counted from the lowest at each wavevector.", "The phonons' mesh has 2,601 wavevectors, and a listed mode's share of the heat is that of all its equivalent wavevectors together. The modes nearest Γ also stand for the longer waves that the mesh misses, so their shares, and those of the lowest frequencies, depend on the mesh. The four-phonon rates are sampled at random, so the lifetime and share of a mode that is scattered mostly that way can be far off.", "Tunnelling between branches is in the conductivity, and is left out of the shares of the heat and of the medians.", "An element's sites are numbered in the order in which the structure lists them.", "Wavevectors q are in the reciprocal axes of the conventional cell."], "caution": "Some of these results are doubtful; see the notes after them.", "values": {"conductivity_W_per_m_K": 2.4, "conductivity_by_axis_W_per_m_K": {"a": 2.9, "b": 2.9, "c": 1.5}, "isotopically_pure_conductivity_W_per_m_K": 2.5, "conductivity_in_100_nm_grains_W_per_m_K": 1.8, "conductivity_by_axis_within_one_100_nm_grain_W_per_m_K": {"a": 2.2, "b": 2.2, "c": 1.1}, "frequency_below_which_heat_is_carried_in_100_nm_grains_cm-1": {"50%": 90, "90%": 210}, "percent_of_heat_by_the_lowest_three_branches_in_100_nm_grains": 65, "lattice_thermal_diffusivity_mm2_per_s": 1.2, "isochoric_heat_capacity_MJ_per_m3_K": 1.98, "heat_carriers": {"median_free_path_nm": 12, "median_speed_km_per_s": 2.8, "median_lifetime_ps": 4.9, "percent_of_heat_capacity_that_carries_half_the_heat": 0.95}, "heat_carriers_along_the_best_direction": {"median_speed_km_per_s": 2.2, "median_lifetime_ps": 4.8, "percent_of_heat_capacity_that_carries_half_the_heat": 0.6}, "heat_carriers_along_the_worst_direction": {"median_speed_km_per_s": 2.0, "median_lifetime_ps": 5.6, "percent_of_heat_capacity_that_carries_half_the_heat": 0.4}, "frequency_below_which_heat_is_carried_cm-1": {"50%": 64, "90%": 180}, "percent_of_heat_by_frequency_cm-1": {"0 to 50": 42, "50 to 100": 25, "100 to 150": 18, "150 to 200": 7, "200 to 250": 2, "250 to 300": 3, "over 300": 3}, "percent_of_heat_by_branch": {"1": 12, "2": 43, "3": 19, "4": 5, "5": 2, "6": 4, "7 to 15": 14}, "modes_that_carry_the_most_heat": [{"branch": 2, "at": "q = (1/17, 0, 0)", "equivalent_wavevectors": 6, "frequency_cm-1": 22, "speed_km_per_s": 3.8, "lifetime_ps": 66, "percent_of_heat": 7.2}, {"branch": 3, "at": "q = (1/17, 0, 0)", "equivalent_wavevectors": 6, "frequency_cm-1": 36, "speed_km_per_s": 6.2, "lifetime_ps": 24, "percent_of_heat": 7.0}, {"branch": 1, "at": "q = (1/17, 0, 0)", "equivalent_wavevectors": 6, "frequency_cm-1": 19, "speed_km_per_s": 3.4, "lifetime_ps": 43, "percent_of_heat": 3.8}, {"branch": 2, "at": "q = (1/17, 0, 1/9)", "equivalent_wavevectors": 6, "frequency_cm-1": 27, "speed_km_per_s": 3.3, "lifetime_ps": 47, "percent_of_heat": 3.6}, {"branch": 2, "at": "q = (1/17, 1/17, 1/9)", "equivalent_wavevectors": 12, "frequency_cm-1": 41, "speed_km_per_s": 3.5, "lifetime_ps": 15, "percent_of_heat": 2.0}, {"branch": 1, "at": "q = (1/17, 1/17, 0)", "equivalent_wavevectors": 6, "frequency_cm-1": 32, "speed_km_per_s": 3.2, "lifetime_ps": 27, "percent_of_heat": 1.7}, {"branch": 2, "at": "q = (2/17, 0, 1/9)", "equivalent_wavevectors": 6, "frequency_cm-1": 44, "speed_km_per_s": 3.2, "lifetime_ps": 27, "percent_of_heat": 1.4}, {"branch": 2, "at": "q = (0, 1/17, 1/9)", "equivalent_wavevectors": 6, "frequency_cm-1": 30, "speed_km_per_s": 3.6, "lifetime_ps": 16, "percent_of_heat": 1.4}], "heat_capacity_weighted_anharmonic_linewidth_percent_of_frequency": 5.0, "that_linewidth_without_four_phonon_scattering_percent": 1.8, "cubic_forces_at_classical_thermal_displacements_percent_of_harmonic": 18, "four_phonon_percent_of_heat_carrying_phonons_scattering": 20, "tunnelling_percent_of_conductivity": 5}, "structure": {"cell": {"a": 4.022, "c": 6.752}, "sites": [["Y", "1a", 0, 0, 0], ["Mg", "1b", "1/3", "2/3", 0.3996], ["Cu", "1c", "2/3", "1/3", 0.6759], ["P", "1b", "1/3", "2/3", 0.767], ["P", "1c", "2/3", "1/3", 0.2575]], "relaxed_in": "r²SCAN", "starting_structure": "a calculated one, made by putting other elements into a structure from the Materials Project or the Crystallography Open Database and relaxing it with the learned potential PET-OMat"}, "ground_state": {"method": "r²SCAN", "program": "dft", "energy_above_hull_meV_per_atom": 0, "magnetic_order": "none"}, "notes_on_the_results": {"notes": ["The conductivity would be 42% higher without four-phonon scattering, and unchanged in the relaxation-time approximation. The rise without four-phonon scattering is more than those collisions' share suggests, partly since it rests on modes with little other scattering, which are sampled coarsely.", "Our own correction for the longest sound waves, which phono3py's mesh samples poorly, gives 12% of the conductivity.", "The grains' walls are taken to scatter every phonon. The conductivity in grains includes 0.12 W/(m K) of tunnelling, which was calculated again with the walls' scattering added to the modes' widths. The values by axis within one grain include tunnelling.", "Tunnelling isn't calculated again for the mean values without four-phonon scattering and with one isotope of each element, but is held at 0.12 W/(m K).", "By the fitted force constants, the lowest optical mode at Γ is 93 cm⁻¹, moving the atoms mostly along c, with 70% of its kinetic energy on Cu and 20% on P (15% on P2); and the lowest mode of the waves that double the cell, at L, is 57 cm⁻¹, moving the atoms mostly along c, with 88% of its kinetic energy on Cu. A mode can be low because its atoms are heavy, so these shares needn't show which atom is held most loosely.", "At 300 K its phonons are strongly damped. Heat then also shifts their frequencies, which is left out, and can change the value by a third or more.", "A separate calculation of its harmonic spectrum, by frozen waves, found no imaginary mode at its own wavevectors.", "The remaining notes are on the crystal's structure and ground state.", "In r²SCAN, a gap as narrow as this crystal's is often half the real one, or less."]}, "run_times": {"this_property": ["Drawing of randomly displaced supercells: 1 s on 4 vCPUs (AMD EPYC).", "r²SCAN single point, 146 runs: from 11 s (20 atoms, 16 k-points) to 25 s (30 atoms, 12 k-points) on 4 vCPUs (AMD EPYC), summing to 42 min.", "r²SCAN single point, 24 runs (30 atoms): from 5 s (18 k-points) to 15 s (36 k-points) on 16 vCPUs (AMD EPYC), summing to 3.4 min.", "r²SCAN DFPT permittivity and Born charges with their ground state (5 atoms, 288 k-points, 1,125-point k-mesh for the density and further k-points of its own for the field's response): 85 s on 4 vCPUs (AMD EPYC).", "phono3py and FourPhonon, phonon Boltzmann transport with three-phonon scattering and randomly sampled four-phonon processes, after a fit of force constants to given forces (5 atoms, 2,601 three-phonon q-points): 3.9 min on 16 vCPUs (AMD EPYC).", "Together these used 4.8 vCPU-hours."]}}